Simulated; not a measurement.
{"formula": "Ca3Au4In2", "space_group": "C2/m", "property": "orbital make-up of the electronic states", "method": {"name": "r²SCAN, with Löwdin's projections of the states", "program": "our DFT code", "known_error": "In our tests on 61 crystals, our DFT code and VASP agreed within 0.05 eV on a centre and 1 point on a share nine times in ten, but another choice of orbitals often changes a share by 10 to 60% of itself, and typically moves a centre by 0.1 eV, or by 0.3 for an early metal's d and 0.7 for a metal's p."}, "notes": ["Our DFT code projects the states on free atoms' orbitals, made orthogonal by Löwdin's method, and our own script averages over energy, so counts and shares are approximate.", "A shell's centre is the mean energy of the middle 80% of its filled states, over all its element's atoms, and its marks are the means around their 10% and 90% points. Its count includes its share of the bonds, so a formally empty shell has one too.", "Energies are from the Fermi level, and states are counted down to −12 eV, or −17 for In 5s and In 5p. A shell may have gaps between its marks, so its centre is a mean and needn't be a level. Weight in a distant band can pull a mark far out, and the centre too.", "Densities of states are of both spins, and are converged to about 5%, except beside narrow peaks and in dips. Those at the Fermi level are averaged over about 0.1 eV, so beside a steep edge they take in its tail.", "The rest of the states lies in shells that aren't named, such as most elements' outer s, or in no orbital, as between the atoms. Most metals' empty p shells aren't projected on, so their neighbours' counts and shares take in part of that weight.", "The empty d shell of Ca is projected on for the shares, and not for the counts.", "The d shell of Ca is wide enough to take in part of the neighbours' states, so its weight at the Fermi level can be too high.", "These states are calculated without spin–orbit coupling, which would split Au 5d and In 5p."], "values": {"filled_shells": {"Au 5d": {"electrons_per_atom": 9.7, "centre_eV": -4.66, "lower_mark_eV": -5.6, "upper_mark_eV": -3.6}, "In 5s": {"electrons_per_atom": 1.5, "centre_eV": -5.48, "lower_mark_eV": -8.0, "upper_mark_eV": -1.4}, "In 5p": {"electrons_per_atom": 2.7, "centre_eV": -2.51, "lower_mark_eV": -5.8, "upper_mark_eV": -0.2}}, "states_at_the_fermi_level_per_eV_per_atom": 0.52, "mean_states_per_eV_per_atom_in_ranges_from_the_fermi_level": {"−1.5 to 0 eV": 0.39, "−0.3 to 0 eV": 0.52, "0 to 0.3 eV": 0.47, "0 to 1.5 eV": 0.41}, "shares_at_the_fermi_level_percent": {"In 5p": 41, "Ca 3d": 27, "Au 5d": 6, "In 5s": 2, "the rest": 23}, "states_at_the_fermi_level_per_eV_per_atom_of_its_element": {"Ca 3d": 0.42, "Au 5d": 0.073, "In 5s": 0.055, "In 5p": 0.96}}, "structure": {"cell": {"a": 11.442, "b": 4.622, "c": 9.031, "beta": 116.25}, "sites": [["Ca", "2a", 0, 0, 0], ["Ca", "4i", 0.3622, 0, 0.3044], ["Au", "4i", 0.0764, 0, 0.4135], ["Au", "4i", 0.2779, 0, 0.9324], ["In", "4i", 0.3418, 0, 0.6729]], "relaxed_in": "r²SCAN", "starting_structure": "a calculated one from the Alexandria database"}, "ground_state": {"method": "r²SCAN", "program": "our DFT code", "energy_above_hull_meV_per_atom": 23, "magnetic_order": "none"}, "notes_on_the_results": {"notes": ["Within 1.5 eV of the Fermi level the density of states, per eV and atom and averaged over about 0.1 eV, is highest (0.53) at −0.05 eV. Within 1.5 eV of the Fermi level it is lowest (0.28) at the lower end of that range."]}, "run_times": {"this_property": ["Our DFT code, r²SCAN single point with density of states, 2 runs (9 atoms, 9×9×9 k-mesh, 16×16×16 k-mesh for the density of states): 91 to 98 s each on 16 vCPUs (AMD EPYC).", "Of these, the runs added for the analysis of the shells (methods run: r²SCAN) used 26 vCPU-minutes.", "Of these, the runs added for the analysis of the Fermi level (methods run: r²SCAN) used 24 vCPU-minutes.", "A calculation may also rest on runs that weren't added for it."]}}